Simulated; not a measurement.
{"formula": "YIrIn4Ga", "space_group": "P4/mmm", "property": "optical response and colour of a metal", "method": {"name": "r²SCAN", "program": "dft", "known_error": "In our tests on 21 metals, its reflectance near 633 nm missed the measured one by 4 percentage points in the median, but by 19 to 28 in copper, TiN and AuAl₂, and in an earlier test by 38 in VN."}, "notes": ["The spectrum is that of independent particles, without local fields or spin–orbit coupling. The free electrons' damping isn't calculated, but taken as 0.1 eV. The transitions between bands are smeared by 0.1 eV, and their lifetimes, which would smooth peaks and dips, are left out.", "A reflectance is a flat surface's at normal incidence, and the colour is that of its mirror reflection in daylight. They and ε are means over polarisations. The film is free-standing and has that mean ε, and the sunlight is AM1.5G. The sphere is far smaller than the wavelength, and a value for a range is a mean over photon energy.", "The lowest plasmon is taken as the first energy at which ε₁ rises through zero with an ε₂ under 2, or under 5 if that zero is sharp. The strongest peak of energy loss can lie far higher. Over 8 eV ε₁ often grazes zero, so the plasmon can be many eV wide, and another zero could have counted. Its energy hasn't been tested against measurement."], "structure": {"cell": {"a": 4.579, "c": 7.37}, "sites": [["Y", "1a", 0, 0, 0], ["Ir", "1b", 0, 0, 0.5], ["In", "4i", 0, 0.5, 0.2966], ["Ga", "1c", 0.5, 0.5, 0]], "relaxed_in": "r²SCAN", "starting_structure": "a calculated one from the Open Quantum Materials Database"}, "values": {"unscreened_plasma_energy_of_free_electrons_eV": 4.89, "least_unscreened_plasma_energy_over_polarisations_eV": 4.16, "polarisation_of_plasmon_and_onset": "across c", "lowest_plasmon_eV": 12.79, "interband_onset_eV": null, "reflectance_percent": {"450 nm": 57, "550 nm": 59, "633 nm": 59, "650 nm": 59}, "permittivity_at_633_nm": {"ε1": -1.2, "ε2": 25}, "interband_ε2": {"0.5 eV": 49, "0.75 eV": 44, "1 eV": 33, "1.25 eV": 27, "1.5 eV": 25, "2 eV": 24, "3 eV": 13, "5 eV": 7.1}, "plasmonic_quality_−ε1/ε2_at_633_nm": 0.05, "colour_CIELAB": {"L*": 81, "a*": 0, "b*": 2, "C*": 2}, "sunlight_absorbed_by_an_opaque_piece_percent": 38, "daylight_through_a_10_nm_film_percent": 20, "width_of_hyperbolic_range_eV": 0.0, "absorption_of_a_small_sphere_in_water_um2_per_um3": {"400 to 700 nm": 15, "700 to 1350 nm": 5.1}, "mean_interband_ε2_from_800_to_2500_nm": 35}, "ground_state": {"method": "r²SCAN", "program": "dft", "energy_above_hull_meV_per_atom": 58, "magnetic_order": "none"}, "notes_on_the_results": {"notes": ["The free electrons' plasma energy is 4.89 eV (5.2 across c and 4.2 along c). The plasmon is given for light polarised across c, where the crystal conducts best. That polarisation's ε₁ first rises through zero at 4.13 eV, but with an ε₂ of 10 that is too damped to count as a plasmon. The lowest zero that is sharp, or has little loss, is the plasmon at 12.79 eV.", "For light polarised across c, the ε₂ of the transitions between bands is already over 1 at 0.3 eV, the lowest energy that is looked at, so no onset is given. A clear window, in which it stays under 1 just above the plasmon, is looked for only where the plasmon lies under 5 eV.", "At 633 nm, by axis, ε is −5.4 + 19i across c and 7.1 + 36i along c.", "The absorption of a small sphere of it in water has no strong, clear peak between 0.5 and 5 eV, but rises to 75 μm² per μm³ by 5 eV. The sphere's plasmon needs ε₁ near −3.5 and a small ε₂.", "From 1.01 eV to 2.08 eV, ε₁ is negative for one polarisation and positive for another, and that is the widest of several such stretches. But to count as hyperbolic it has to be larger in size than ε₂ in both, and no such range is 0.05 eV wide. Within that stretch it comes nearest at 1.89 eV, where ε is −5.5 + 20i across c and 8.9 + 33i along c."]}, "run_times": {"this_property": ["r²SCAN single point with independent-particle optics (7 atoms, 384 k-points, 192-point k-mesh for the optics, 103 bands, k·p interpolation between the k-points): 56 s on 4 vCPUs (AMD EPYC)."]}}